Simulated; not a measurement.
{"formula": "KSbO2", "space_group": "C2/c", "property": "effective masses", "method": {"name": "r²SCAN without spin–orbit coupling or phonons, as the bare bands' conductivity masses, averaged over each edge's carriers at 300 K", "program": "The DFT code and BoltzTraP2 26.3.1", "known_error": "In our tests against HSE06 with spin–orbit coupling, r²SCAN's mean masses were 8% off for the electrons of 12 semiconductors and 13% off for the holes of nine, which were mostly too light."}, "notes": ["A carrier's mass is the harmonic mean over directions.", "The distance to the next band is the least at one k-point, among the states within 0.1 eV of the edge.", "Coordinates of k are in the reciprocal axes of the conventional cell.", "The remaining notes are on the crystal's structure and ground state.", "The gap in r²SCAN is typically 20 to 30% too narrow, by our tests."], "caution": "The crystal's structure or ground state is in some doubt; see the notes after the results.", "structure": {"cell": {"a": 7.879, "b": 8.325, "c": 5.598, "beta": 124.81}, "sites": [["K", "4e", 0, 0.1345, 0.25], ["Sb", "4e", 0, 0.5978, 0.25], ["O", "8f", 0.1811, 0.4488, 0.219]], "relaxed_in": "r²SCAN", "starting_structure": "a calculated one from the Materials Project"}, "values": {"electron_mass_mₑ": 0.65, "electron_masses_by_direction_mₑ": {"at 14° from a": 0.53, "along b": 0.58, "at 14° from the normal to the ab plane": 0.97}, "electron_density_of_states_mass_mₑ": 0.66, "effective_density_of_conduction_states_at_300_K_per_cm3": 1.4e+19, "conduction_bottom_at": "zone-boundary point k = (0, 1, 0)", "distance_to_the_next_conduction_band_eV": 1.63, "hole_mass_mₑ": 2.1, "hole_masses_by_direction_mₑ": {"at 9° from c": 0.87, "along b": 6.9, "at 9° from the normal to the bc plane": 10}, "hole_density_of_states_mass_mₑ": 4.6, "effective_density_of_valence_states_at_300_K_per_cm3": 2.5e+20, "valence_top_at": "zone-boundary point k = (0, 1, 0)", "distance_to_the_next_valence_band_eV": 0.95}, "ground_state": {"method": "r²SCAN", "program": "dft", "energy_above_hull_meV_per_atom": 0, "magnetic_order": "none"}, "notes_on_the_results": {"notes": ["The remaining notes are on the crystal's structure and ground state.", "Learned potentials relaxed some other structures of this formula and put them higher, and DFT didn't calculate them, so one may still be lower."]}, "run_times": {"this_property": ["r²SCAN single point with band energies, 2 runs (8 atoms, 60 k-points): 4 s (bands at 1 k-point) and 16 s (bands at 109 k-points) on 4 vCPUs (AMD EPYC).", "r²SCAN single point with band energies, 4 runs (8 atoms, 60 k-points): from 6 s (bands at 320 k-points) to 9 s (bands at 286 k-points) on 16 vCPUs (AMD EPYC), summing to 31 s.", "BoltzTraP2, band interpolation and Boltzmann transport (8 atoms, 2 bands, 620 irreducible k-points): 5 s on 4 vCPUs (Intel Xeon).", "Together these used 9.9 vCPU-minutes."]}}